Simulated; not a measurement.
{"formula": "Ce6CO5", "space_group": "C2/m", "property": "magnetic ground state among collinear orders", "method": {"name": "r²SCAN", "program": "dft", "known_error": "On compounds of Ce, Yb and the actinides in our tests, it told rightly whether a magnet has a net moment or is an antiferromagnet in 29 of 41, and gave moments to 30 of 43 that have no magnetic order. Its competing phases and elements may have used any of our builds. Put on one zero, their energies agreed within 0.13 meV per atom in nine of ten, but about one magnetic run in fifty ended in another state."}, "notes": ["The moments are spins alone, and a site's is that within a sphere whose radius is about 0.4 of its atom's shortest bond.", "A label such as Ce1 counts that element's sites, in the structure's order.", "r²SCAN leaves the 4f electron of trivalent Ce at the Fermi level, which can make an insulator a metal. A partly filled 4f shell has several states in r²SCAN, and a calculation can end in one that is up to 0.1 eV per atom above the lowest.", "Without a U, r²SCAN can turn an insulating oxide or halide with moments into a metal.", "r²SCAN can give a metal moments that are too large, or that the real one lacks, and can choose the wrong order.", "The moment on Ce is the spin alone, without the orbital moment, which opposes the spin and is usually larger."], "caution": "Some of these results are doubtful; see the notes after them.", "values": {"magnetic_order": "antiferromagnetic", "kind_of_order_is_decided_in_this_method": false, "net_moment_μB_per_formula_unit": 0.0, "site_moments_μB": {"Ce1": [0.73, -0.73], "Ce2": [0.75, -0.75], "C": [0.04, -0.04]}, "list_of_orders": [{"order": "the ground state's order (spins opposed in none of the Ce1–Ce1 pairs at 3.56 Å, 4/7 of the Ce2–Ce2 pairs at 3.58 Å, 4/5 of the Ce1–Ce2 pairs at 3.58 Å, none of the Ce2–Ce2 pairs at 5.06 Å, none of the Ce1–Ce2 pairs at 5.06 Å and none of the Ce1–Ce1 pairs at 5.07 Å)", "energy_meV_per_magnetic_atom": -4.4}, {"order": "spins opposed in none of the Ce1–Ce1 pairs at 3.56 Å, half of the Ce2–Ce2 pairs at 3.58 Å, 3/4 of the Ce1–Ce2 pairs at 3.58 Å, half of the Ce2–Ce2 pairs at 5.06 Å, 3/4 of the Ce1–Ce2 pairs at 5.06 Å and none of the Ce1–Ce1 pairs at 5.07 Å", "energy_meV_per_magnetic_atom": -3.2}, {"order": "spins opposed in all of the Ce1–Ce1 pairs at 3.56 Å, 4/7 of the Ce2–Ce2 pairs at 3.58 Å, 3/5 of the Ce1–Ce2 pairs at 3.58 Å, all of the Ce2–Ce2 pairs at 5.06 Å, none of the Ce1–Ce2 pairs at 5.06 Å and all of the Ce1–Ce1 pairs at 5.07 Å", "energy_meV_per_magnetic_atom": -2.9}, {"order": "spins opposed in all of the Ce1–Ce1 pairs at 3.56 Å, 4/7 of the Ce2–Ce2 pairs at 3.58 Å, 2/5 of the Ce1–Ce2 pairs at 3.58 Å, all of the Ce2–Ce2 pairs at 5.06 Å, all of the Ce1–Ce2 pairs at 5.06 Å and all of the Ce1–Ce1 pairs at 5.07 Å", "energy_meV_per_magnetic_atom": -2.5}, {"order": "spins opposed in none of the Ce1–Ce1 pairs at 3.56 Å, none of the Ce2–Ce2 pairs at 3.58 Å, all of the Ce1–Ce2 pairs at 3.58 Å, none of the Ce2–Ce2 pairs at 5.06 Å, all of the Ce1–Ce2 pairs at 5.06 Å and none of the Ce1–Ce1 pairs at 5.07 Å", "energy_meV_per_magnetic_atom": 0}]}, "structure": {"cell": {"a": 6.197, "b": 10.747, "c": 6.202, "beta": 109.59}, "sites": [["Ce", "4i", 0.2508, 0, 0.7513], ["Ce", "8j", 0.2501, 0.3336, 0.7495], ["C", "2a", 0, 0, 0], ["O", "2d", 0, 0.5, 0.5], ["O", "4g", 0, 0.3325, 0], ["O", "4h", 0, 0.1607, 0.5]], "relaxed_in": "r²SCAN", "starting_structure": "a calculated one from the Alexandria database"}, "ground_state": {"method": "r²SCAN", "program": "dft", "energy_above_hull_meV_per_atom": 0}, "notes_on_the_results": {"notes": ["By their coarse meshes of k-points, the list's energies can be several meV off.", "The magnetic order is undecided, since the lowest states are too close to rank with confidence. One of them has a net moment of 1.7 μB per formula unit, and the values are for another. Spins are parallel out to 3.56 Å, and opposed in 4/7 of the Ce2–Ce2 pairs at 3.58 Å and in 4/5 of the Ce1–Ce2 pairs at 3.58 Å. The spins form alternating (1 0 −1) layers, 2.5 Å apart. The pairs that O bridges at over 140° are Ce–O–Ce at 5.06 Å (177 to 180°), all parallel.", "This is the lowest state found from 27 collinear starts. The list's distances and energies, per Ce, are from rougher runs with fewer k-points, on the structure relaxed from parallel spins. With the full k-points, and relaxed only where that promised a gain, this state lies 3.3 meV per Ce below the state that parallel spins led to. Relaxing this order promised next to no gain, so its structure is the one to which the parallel start relaxed. Some spins of a parallel start turned over by themselves, so there is no relaxed parallel state to compare with. The list leaves out further states, from −2.7 up."]}}